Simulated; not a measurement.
{"formula": "Rh2IrGe4", "space_group": "C2/m", "property": "Mössbauer parameters", "of": {"nucleus": "193Ir"}, "method": {"name": "r²SCAN", "program": "dft", "known_error": "These runs use's own PAW data, which differ from the ground state's."}, "notes": ["Spin–orbit coupling is left out, which can move the gradients at and beside Ir. In our tests it moved some heavy elements' by next to nothing, and Bi's in Bi₂Se₃ by over half."], "values": {"sites": {"Ir": {"isomer_shift_mm_per_s": 0.09, "quadrupole_splitting_mm_per_s": 3.43, "Vzz_1e21_V_per_m2": 21.6, "asymmetry": 0.43, "Vzz_axis": "along b"}}}, "structure": {"cell": {"a": 12.322, "b": 3.447, "c": 6.276, "beta": 114.56}, "sites": [["Rh", "4i", 0.2551, 0, 0.3066], ["Ir", "2a", 0, 0, 0], ["Ge", "4i", 0.1573, 0, 0.8517], ["Ge", "4i", 0.4012, 0, 0.6997]], "relaxed_in": "r²SCAN", "starting_structure": "a calculated one from the Alexandria database"}, "ground_state": {"method": "r²SCAN", "program": "dft", "energy_above_hull_meV_per_atom": 53, "magnetic_order": "none"}, "notes_on_the_results": {"notes": ["The parameters are for atoms at rest. Velocities are for the γ ray of 73 keV. The splitting has the sign of eQVzz, for the ground level's tabulated quadrupole moment Q of +751 mb (Stone, IAEA, INDC(NDS)-0833, 2021).", "By Löwdin's projections in the DFT code, Ir's d orbitals hold 8.07 electrons, and dxy + dx²−y² − (dxz + dyz)/2 − dz² is −0.14, with z along the axis of Vzz. These counts move charge from anions to cations, so they compare only between sites with like neighbours, and to about 0.03 electron. A positive imbalance makes Vzz more positive, but uneven p orbitals, which aren't counted, often outweigh it.", "The isomer shift is against Ir metal, from the density at the nucleus by a straight line that is fitted to the measured shifts of 7 sites. So few sites make the known error itself unsure, and five of them are complex ions, which we calculated in salts of our own choice."]}, "run_times": {"this_property": ["r²SCAN single point with electric field gradients (7 atoms, 3,600 k-points): 37 s on 16 vCPUs (Intel Xeon).", "r²SCAN single point with electric field gradients on a coarser k-mesh as a check (7 atoms, 1,600 k-points): 1.9 min on 4 vCPUs (Intel Xeon).", "r²SCAN single point (7 atoms, 768 k-points): 15 s on 16 vCPUs (AMD EPYC).", "Together these used 21 vCPU-minutes."]}}